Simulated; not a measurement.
{"formula": "Cs2Ti(IO3)6", "space_group": "R-3", "property": "orbital make-up of the electronic states", "method": {"name": "r²SCAN, with Löwdin's projections of the states", "program": "our DFT code", "known_error": "In our tests on 61 crystals, our DFT code and VASP agreed within 0.05 eV on a centre and 1 point on a share nine times in ten, but another choice of orbitals often changes a share by 10 to 60% of itself, and typically moves a centre by 0.1 eV, or by 0.3 for an early metal's d and 0.7 for a metal's p."}, "notes": ["Our DFT code projects the states on free atoms' orbitals, made orthogonal by Löwdin's method, and our own script averages over energy, so counts and shares are approximate.", "A shell's centre is the mean energy of the middle 80% of its filled states, over all its element's atoms, and its marks are the means around their 10% and 90% points. Its count includes its share of the bonds, so a formally empty shell has one too.", "What a shell has below the lowest energy that is counted, as in the 2s bands of N, O and F, is left out, so its count can be short.", "Energies are from the valence-band top, and states are counted down to −12 eV, or −17 for Cs 5p. A shell may have gaps between its marks, so its centre is a mean and needn't be a level. Weight in a distant band can pull a mark far out, and the centre too.", "The shares of the highest filled and the lowest empty state are means over any states that are degenerate with them. Those within 0.3 eV can differ, since a flatter band nearby can outweigh that state.", "The rest of the states lies in shells that aren't named, such as most elements' outer s, or in no orbital, as between the atoms. Most metals' empty p shells aren't projected on, so their neighbours' counts and shares take in part of that weight.", "The empty d shell of Cs isn't projected on, so the other atoms' shares take in part of that weight.", "These states are calculated without spin–orbit coupling, which would split Cs 5p and I 5p.", "The remaining notes are on the crystal's structure and ground state.", "In a wide-gap oxide of Ti, V, Nb, Ta, Mo or W, the gap in r²SCAN is typically 0 to 15% below the measured edge of absorption, by our tests."], "structure": {"cell": {"a": 11.715, "c": 11.699}, "sites": [["Cs", "6c", 0, 0, 0.3364], ["Ti", "3a", 0, 0, 0], ["I", "18f", 0.0244, 0.4061, 0.7741], ["O", "18f", 0.0359, 0.5736, 0.3623], ["O", "18f", 0.0468, 0.1492, 0.1016], ["O", "18f", 0.0554, 0.535, 0.1311]], "relaxed_in": "r²SCAN", "starting_structure": "a measured one from the Crystallography Open Database"}, "values": {"filled_shells": {"Cs 5p": {"electrons_per_atom": 6.0, "centre_eV": -5.5, "lower_mark_eV": -6.1, "upper_mark_eV": -4.1}, "Ti 3d": {"electrons_per_atom": 1.9, "centre_eV": -3.55, "lower_mark_eV": -6.7, "upper_mark_eV": -1.4}, "I 5p": {"electrons_per_atom": 2.2, "centre_eV": -4.94, "lower_mark_eV": -7.3, "upper_mark_eV": -2.2}, "O 2p": {"electrons_per_atom": 4.9, "centre_eV": -2.2, "lower_mark_eV": -5.6, "upper_mark_eV": -0.5}}, "shares_within_0.3_eV_of_the_valence_band_top_percent": {"O 2p": 84, "I 5p": 5, "the rest": 10}, "shares_within_0.3_eV_of_the_conduction_band_bottom_percent": {"Ti 3d": 68, "O 2p": 15, "I 5p": 12, "the rest": 6}, "shares_of_the_highest_filled_state_percent": {"O 2p": 80, "I 5p": 6, "the rest": 14}, "shares_of_the_lowest_empty_state_percent": {"Ti 3d": 61, "I 5p": 18, "O 2p": 14, "the rest": 6}}, "ground_state": {"method": "r²SCAN", "program": "our DFT code", "energy_above_hull_meV_per_atom": 0, "magnetic_order": "none"}, "notes_on_the_results": {"notes": ["The highest energy at which Cs 5p holds most of the states is −5.54 eV, with no empty range between that and the next filled states."]}, "run_times": {"this_property": ["Our DFT code, r²SCAN single point with density of states (27 atoms, 4×4×4 k-mesh, 8×8×8 k-mesh for the density of states): 67 s on 16 vCPUs (AMD EPYC)."]}}